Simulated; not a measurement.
{"formula": "LaY2Ag", "space_group": "P4/mmm", "property": "orbital make-up of the electronic states", "method": {"name": "r²SCAN, with Löwdin's projections of the states", "program": "our DFT code", "known_error": "In our tests on 61 crystals, our DFT code and VASP agreed within 0.05 eV on a centre and 1 point on a share nine times in ten, but another choice of orbitals often changes a share by 10 to 60% of itself, and typically moves a centre by 0.1 eV, or by 0.3 for an early metal's d and 0.7 for a metal's p."}, "notes": ["Our DFT code projects the states on free atoms' orbitals, made orthogonal by Löwdin's method, and our own script averages over energy, so counts and shares are approximate.", "A shell's centre is the mean energy of the middle 80% of its filled states, over all its element's atoms, and its marks are the means around their 10% and 90% points. Its count includes its share of the bonds, so a formally empty shell has one too.", "Energies are from the Fermi level, and states are counted down to −12 eV, or −17 for La 5d and Y 4d. A shell may have gaps between its marks, so its centre is a mean and needn't be a level. Weight in a distant band can pull a mark far out, and the centre too.", "Densities of states are of both spins, and are converged to about 5%, except beside narrow peaks and in dips. Those at the Fermi level are averaged over about 0.1 eV, so beside a steep edge they take in its tail.", "The rest of the states lies in shells that aren't named, such as most elements' outer s, or in no orbital, as between the atoms. Most metals' empty p shells aren't projected on, so their neighbours' counts and shares take in part of that weight.", "The d shells of La and Y are wide enough to take in part of the neighbours' states, so their weight in the filled states and at the Fermi level can be too high.", "The f shell of La is empty in the free atom, so its count is mixed in from other states, and its weight in the filled states and at the Fermi level depends much on the projection."], "caution": "The crystal's structure or ground state is in some doubt; see the notes after the results.", "structure": {"cell": {"a": 3.695, "c": 8.669}, "sites": [["La", "1a", 0, 0, 0], ["Y", "2h", 0.5, 0.5, 0.2979], ["Ag", "1b", 0, 0, 0.5]], "relaxed_in": "r²SCAN", "starting_structure": "a calculated one from the Alexandria database"}, "values": {"filled_shells": {"La 5d": {"electrons_per_atom": 2.5, "centre_eV": -0.95, "lower_mark_eV": -2.0, "upper_mark_eV": -0.2}, "La 4f": {"electrons_per_atom": 0.1, "centre_eV": -0.58, "lower_mark_eV": -1.3, "upper_mark_eV": -0.1}, "Y 4d": {"electrons_per_atom": 2.0, "centre_eV": -1.25, "lower_mark_eV": -4.1, "upper_mark_eV": -0.2}, "Ag 4d": {"electrons_per_atom": 9.7, "centre_eV": -5.18, "lower_mark_eV": -5.4, "upper_mark_eV": -4.9}}, "states_at_the_fermi_level_per_eV_per_atom": 1.21, "mean_states_per_eV_per_atom_in_ranges_from_the_fermi_level": {"−1.5 to 0 eV": 0.99, "−0.3 to 0 eV": 0.87, "0 to 0.3 eV": 0.96, "0 to 1.5 eV": 1.17}, "shares_at_the_fermi_level_percent": {"Y 4d": 51, "La 5d": 28, "La 4f": 3, "Ag 4d": 2, "the rest": 16}, "states_at_the_fermi_level_per_eV_per_atom_of_its_element": {"La 5d": 1.33, "La 4f": 0.13, "Y 4d": 1.24, "Ag 4d": 0.11}}, "ground_state": {"method": "r²SCAN", "program": "our DFT code", "energy_above_hull_meV_per_atom": 34, "magnetic_order": "antiferromagnetic"}, "notes_on_the_results": {"notes": ["Within 1.5 eV of the Fermi level the density of states, per eV and atom and averaged over about 0.1 eV, is highest (1.80) at +1.25 eV. Within 1.5 eV of the Fermi level it is lowest (0.59) at −0.30 eV.", "The remaining notes are on the crystal's structure and ground state.", "DFT often gives a metal weak moments that the real one lacks, so this one's may not be real."]}, "run_times": {"this_property": ["Our DFT code, r²SCAN single point with density of states (4 atoms, 400 k-points, 2,592-point k-mesh for the density of states, spin-polarised): 45 s on 16 vCPUs (AMD EPYC)."]}}